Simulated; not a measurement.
{"formula": "NdFe4Sb12", "space_group": "Im-3", "property": "altermagnetism and spin splitting", "method": {"name": "r²SCAN", "program": "our DFT code", "known_error": "Its classing of a given order agreed with a second analysis for all 137 antiferromagnets in our tests, so it is as sure as the calculated order and structure."}, "notes": ["In the calculated order, spins are opposed in all of the Fe–Fe pairs at 4.59 Å and in none at 6.49 Å. The real crystal's pattern can be another.", "The class leaves out the moments of the 4f electrons that are held in the core, and so holds only while those have no order of their own.", "The values leave out spin–orbit coupling.", "The remaining notes are on the crystal's structure and ground state.", "Nd is calculated as trivalent, with its 4f electrons held in the core, so their moment and levels are left out. Its PAW file is pslibrary's, regenerated with an added f projector that was set by agreement with VASP.", "r²SCAN puts the magnetic metals Cr, Fe and Co too low in energy beside many of their compounds, so one that has been made can seem unstable, most of all where that element is among its competing phases.", "r²SCAN can give a metal moments that are too large, or that the real one lacks, and can choose the wrong order."], "values": {"is_altermagnet_without_4f_moments": false, "largest_spin_moment_within_a_sphere_without_4f_moments_μB": 1.24, "best_other_order_less_best_altermagnet_meV_per_magnetic_atom": -17}, "structure": {"cell": {"a": 9.175}, "sites": [["Nd", "2a", 0, 0, 0], ["Fe", "8c", 0.25, 0.25, 0.25], ["Sb", "24g", 0, 0.1606, 0.3354]], "relaxed_in": "r²SCAN", "starting_structure": "a calculated one from the Materials Project"}, "ground_state": {"method": "r²SCAN", "program": "our DFT code", "energy_above_hull_meV_per_atom": 63, "magnetic_order_without_4f_moments": "antiferromagnetic"}, "notes_on_the_results": {"notes": ["It isn't an altermagnet, since a translation takes one spin's atoms to the other's, which makes the two spins' bands the same at every k-point. Of the orders that were searched, the best altermagnet lies 17 meV per Fe higher. That compares the best order of each sort on the structure and k-points of the search's rougher runs, and so leaves out what each gains by relaxing."]}}